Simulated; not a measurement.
{"material": "amorphous SiO₂/largely crystalline HfO₂ with an oxide layer of 50% Ra and 50% Zr", "family": "dipole layers between amorphous silica and largely crystalline hafnia", "design": {"dopant": "Zr", "codopant": "Ra", "share": 50}, "added_cations_1e14_per_cm2": {"Ra": 3.63, "Zr": 3.63}, "method": "Learned potentials made this structure. NEP89 quenched the two films, and PET-MAD relaxed them, and then, with every mass set to 25 u, melted the middle of the stack at 5000 K, held it at 3200 K for 4.5 ps, cooled it to 1400 K in 9 ps and then to 100 K, and relaxed it. r²SCAN at 500 eV (PAW, Γ point, dipole correction) then relaxed it for up to 12 steps, towards 0.12 eV/Å. Atoms tagged 0 stayed where the potentials put them, and those tagged 2 moved as one body. The undoped stacks' and crystalline oxides' values were calculated beforehand in the DFT code, with the same PAW files. A threshold shift is the vacuum step of a blank, which is the same stack with a layer of HfO₂, less this stack's.", "check_against_measurements": "This method missed its check: for six elements, differences between mean shifts were 0.32 V off, where 0.25 was allowed and predicting no change gives 0.44. That supports a large change's direction, and not its size. The other quantities are unchecked. No measured shift was compared for Ra. No measured shift was compared for Zr.", "limits": "There is no silicon channel, gate metal or fixed charge, and the layer was put at the interface by hand. The potentials have no explicit long-range electrostatics. PET-MAD's energies favour large dipoles more than r²SCAN's do, so it probably exaggerates differences between layers. The slab's free faces can set its gap. The melt's height is fixed by an assumed volume for each oxide, which the added thickness mostly repeats.", "note": "This is one small glass. Its step scatters from glass to glass by 0.6 to 1.2 V, depending on the layer, so only the mean of many is a prediction. A state's shares are as the DFT code divides it among the atoms, and another division would give other shares.", "zero_of_the_shifts": "The blank only adds HfO₂ to HfO₂, which should shift nothing, yet its vacuum step lies 0.26 ± 0.05 V from that of the stack with no layer, for an unknown cause. So the zero of these shifts is unsure by about that much, and those from the blank were mostly more negative than the measured ones.", "threshold_shift_of_all_cells_V": {"mean": -0.737, "standard_error": 0.071, "cells": 128, "mean_from_the_stack_with_no_layer": -0.472}, "r2SCAN": {"vacuum_step_hafnia_less_silica_eV": -0.901, "slab_gap_eV": 4.302, "highest_filled_state_shares": {"Si": 0.0, "O": 0.93, "Hf": 0.04, "Zr": 0.0, "Ra": 0.03}, "lowest_empty_state_shares": {"Si": 0.01, "O": 0.49, "Hf": 0.33, "Zr": 0.02, "Ra": 0.15}, "threshold_shift_V": 0.049, "largest_force_left_eV_per_angstrom": 0.085, "dopants": {"Ra": {"effective_coordination_number": 6.17, "oxygen_bond_angstrom": 2.795, "share_of_its_oxygens_on_Si": 0.23, "share_of_its_oxygens_on_Hf": 0.68}, "Zr": {"effective_coordination_number": 5.36, "oxygen_bond_angstrom": 2.09, "share_of_its_oxygens_on_Si": 0.61, "share_of_its_oxygens_on_Hf": 0.28}}, "Si_O_Si_bridges": 43, "oxygens_on_one_Si": 10, "O_O_bonds": 0}, "structure_from_the_learned_potentials": {"cell_angstrom": [10.5, 10.5, 30.0], "elements": "Si O Si O O O O O O Si O O O O Si Si O Si O Si O O O O Si O Si Si O O Si O O Si Si Si O O O Si O Si O O O Si Si Si Si O O O O O O O O O O O Si Si O O Si O O Si O O O O O O O Hf Hf O O Hf O O O Hf O O Hf O Hf O O Hf O Hf O O Hf Hf O O Hf O O Hf O O O O Hf Hf Hf O O O O O Hf O Hf O O O O O O O O Hf Hf O O O Hf Hf Hf O O O O O O Hf Hf O Zr Ra Zr O O Zr O O O O O O O Zr O O Ra Ra O Ra", "tags": "00010100001101010001111001111001111101100101001000011001000111011110001111212111112121212121211111221211212122221112212222211211122122121222122211111111111111111111", "positions_angstrom": [[9.522, 5.212, 6.586], [1.116, 10.161, 7.796], [8.882, 2.516, 6.579], [2.926, 9.528, 14.82], [2.77, 6.05, 5.753], [3.654, 4.514, 12.924], [8.828, 3.955, 5.802], [6.67, 3.954, 9.152], [2.35, 8.626, 5.871], [1.227, 9.735, 6.206], [0.851, 6.372, 12.831], [8.737, 5.262, 12.769], [7.623, 1.512, 6.312], [4.297, 8.389, 10.15], [9.323, 7.994, 6.525], [3.438, 4.522, 9.307], [2.025, 3.406, 5.491], [4.542, 7.228, 9.036], [2.175, 1.933, 7.541], [2.227, 10.024, 13.466], [8.038, 1.594, 10.247], [0.163, 1.247, 9.393], [3.106, 2.306, 11.732], [5.944, 7.46, 8.218], [6.15, 8.318, 6.838], [1.41, 0.85, 13.768], [8.424, 5.836, 11.274], [10.062, 8.092, 9.678], [2.943, 0.744, 9.691], [8.635, 5.38, 7.953], [1.447, 2.0, 6.084], [5.555, 8.658, 12.367], [3.322, 10.025, 12.204], [6.39, 7.333, 12.73], [2.497, 3.786, 11.938], [3.926, 1.825, 10.446], [1.71, 0.561, 5.363], [5.504, 1.691, 10.893], [5.449, 6.311, 13.568], [3.375, 7.465, 6.322], [9.518, 6.581, 5.743], [4.579, 3.823, 14.156], [7.717, 8.217, 6.418], [4.434, 5.75, 9.636], [3.365, 7.484, 7.947], [2.111, 4.739, 6.467], [1.399, 7.63, 12.019], [8.258, 4.146, 8.928], [6.875, 0.624, 7.478], [3.033, 4.495, 7.762], [9.944, 7.774, 8.031], [7.611, 7.529, 13.78], [2.326, 4.579, 10.523], [5.924, 9.937, 6.93], [8.842, 2.826, 8.177], [9.538, 9.575, 10.115], [4.935, 7.755, 5.866], [0.576, 4.932, 6.965], [10.242, 9.147, 5.837], [1.052, 7.89, 10.438], [9.129, 0.545, 9.497], [6.571, 2.273, 9.769], [5.98, 1.523, 8.47], [9.241, 7.023, 10.564], [4.086, 8.684, 11.711], [8.788, 4.512, 10.4], [6.924, 6.497, 11.412], [1.67, 0.915, 8.694], [10.326, 1.927, 6.207], [8.086, 10.448, 8.323], [4.118, 3.09, 9.464], [1.061, 8.95, 12.935], [3.16, 0.775, 19.154], [1.611, 8.8, 20.359], [1.398, 4.644, 24.632], [5.048, 10.277, 19.411], [8.403, 6.089, 23.102], [6.664, 1.137, 18.84], [10.483, 6.598, 18.683], [10.361, 7.52, 20.386], [1.455, 3.361, 19.97], [1.26, 1.054, 20.973], [6.646, 2.254, 22.626], [10.109, 2.438, 20.513], [1.391, 2.201, 24.569], [1.327, 2.318, 16.683], [3.147, 3.496, 24.208], [1.458, 6.288, 20.97], [6.648, 3.503, 24.213], [8.395, 1.098, 20.966], [4.901, 9.895, 24.629], [9.753, 2.089, 16.631], [10.145, 7.496, 22.611], [3.151, 7.383, 20.448], [4.87, 3.213, 19.739], [4.81, 9.472, 17.535], [1.155, 10.369, 19.215], [8.307, 10.218, 18.494], [6.651, 10.223, 22.815], [8.404, 9.901, 24.626], [6.744, 2.355, 20.525], [3.151, 4.967, 22.817], [1.41, 9.684, 17.387], [6.44, 7.508, 20.55], [10.148, 10.222, 22.805], [3.15, 7.384, 18.433], [3.146, 2.246, 22.621], [6.741, 6.036, 16.27], [4.901, 0.838, 23.106], [10.151, 8.75, 24.195], [1.399, 0.835, 23.094], [10.14, 2.25, 22.615], [8.918, 0.325, 16.596], [4.476, 7.487, 15.78], [8.382, 6.758, 20.802], [8.399, 2.208, 24.578], [4.901, 6.086, 23.105], [8.386, 3.537, 20.232], [3.152, 8.749, 24.199], [6.661, 7.502, 22.62], [3.154, 7.495, 22.616], [3.153, 10.219, 22.808], [4.895, 4.647, 24.637], [9.256, 5.666, 15.321], [4.629, 8.782, 20.592], [1.4, 7.453, 24.564], [5.009, 1.062, 21.032], [2.979, 8.665, 16.688], [6.016, 7.723, 17.112], [8.411, 7.458, 24.577], [6.65, 4.974, 22.823], [1.733, 4.715, 14.975], [8.399, 0.842, 23.1], [1.4, 6.081, 23.098], [3.157, 2.345, 20.458], [4.894, 2.204, 24.582], [6.13, 6.69, 18.754], [4.906, 7.454, 24.575], [8.4, 4.652, 24.633], [10.15, 4.968, 22.812], [4.836, 6.261, 21.014], [6.656, 8.751, 24.205], [10.146, 3.498, 24.204], [1.402, 9.895, 24.619], [3.32, 6.347, 14.512], [8.364, 5.356, 18.281], [10.458, 4.83, 13.927], [1.938, 7.177, 15.755], [7.77, 8.654, 17.252], [1.769, 2.534, 14.779], [3.863, 2.437, 14.591], [10.123, 2.927, 14.803], [10.054, 1.363, 18.765], [6.193, 3.743, 14.144], [4.244, 4.815, 15.436], [1.149, 3.538, 12.738], [8.184, 3.143, 17.003], [7.328, 5.506, 14.504], [3.076, 7.469, 12.288], [9.801, 9.312, 19.447], [1.954, 5.137, 17.787], [9.828, 8.472, 15.386], [6.892, 9.266, 19.664], [5.634, 2.673, 16.884]]}, "structure_after_r2SCAN": {"cell_angstrom": [10.5, 10.5, 30.0], "elements": "Si O Si O O O O O O Si O O O O Si Si O Si O Si O O O O Si O Si Si O O Si O O Si Si Si O O O Si O Si O O O Si Si Si Si O O O O O O O O O O O Si Si O O Si O O Si O O O O O O O Hf Hf O O Hf O O O Hf O O Hf O Hf O O Hf O Hf O O Hf Hf O O Hf O O Hf O O O O Hf Hf Hf O O O O O Hf O Hf O O O O O O O O Hf Hf O O O Hf Hf Hf O O O O O O Hf Hf O Zr Ra Zr O O Zr O O O O O O O Zr O O Ra Ra O Ra", "tags": "00010100001101010001111001111001111101100101001000011001000111011110001111212111112121212121211111221211212122221112212222211211122122121222122211111111111111111111", "positions_angstrom": [[9.522, 5.212, 6.586], [1.116, 10.161, 7.796], [8.882, 2.516, 6.579], [2.829, 9.639, 14.773], [2.77, 6.05, 5.753], [3.578, 4.577, 12.885], [8.828, 3.955, 5.802], [6.67, 3.954, 9.152], [2.35, 8.626, 5.871], [1.227, 9.735, 6.206], [0.737, 6.482, 12.808], [8.64, 5.284, 12.74], [7.623, 1.512, 6.312], [4.273, 8.392, 10.136], [9.323, 7.994, 6.525], [3.433, 4.532, 9.305], [2.025, 3.406, 5.491], [4.542, 7.228, 9.036], [2.175, 1.933, 7.541], [2.165, 10.131, 13.409], [8.023, 1.598, 10.242], [0.155, 1.246, 9.376], [3.05, 2.36, 11.707], [5.944, 7.46, 8.218], [6.15, 8.318, 6.838], [1.37, 0.982, 13.657], [8.356, 5.865, 11.255], [10.032, 8.105, 9.677], [2.944, 0.756, 9.684], [8.635, 5.38, 7.953], [1.447, 2.0, 6.084], [5.505, 8.712, 12.342], [3.281, 10.087, 12.152], [6.322, 7.366, 12.686], [2.433, 3.841, 11.91], [3.903, 1.852, 10.458], [1.71, 0.561, 5.363], [5.483, 1.714, 10.896], [5.363, 6.36, 13.508], [3.375, 7.465, 6.322], [9.518, 6.581, 5.743], [4.494, 3.918, 14.135], [7.717, 8.217, 6.418], [4.444, 5.748, 9.624], [3.365, 7.484, 7.947], [2.111, 4.739, 6.467], [1.336, 7.716, 12.007], [8.258, 4.146, 8.928], [6.875, 0.624, 7.478], [3.033, 4.495, 7.762], [9.944, 7.774, 8.031], [7.544, 7.563, 13.725], [2.288, 4.606, 10.474], [5.924, 9.937, 6.93], [8.842, 2.826, 8.177], [9.509, 9.588, 10.12], [4.935, 7.755, 5.866], [0.576, 4.932, 6.965], [10.242, 9.147, 5.837], [1.018, 7.924, 10.411], [9.118, 0.552, 9.503], [6.556, 2.281, 9.774], [5.98, 1.523, 8.47], [9.19, 7.045, 10.545], [4.036, 8.73, 11.692], [8.772, 4.538, 10.392], [6.861, 6.544, 11.35], [1.67, 0.915, 8.694], [10.326, 1.927, 6.207], [8.086, 10.448, 8.323], [4.111, 3.101, 9.459], [0.997, 9.064, 12.867], [3.0, 0.916, 19.101], [1.468, 8.941, 20.277], [1.221, 4.805, 24.586], [4.891, 10.42, 19.358], [8.226, 6.25, 23.056], [6.521, 1.26, 18.79], [10.354, 6.795, 18.639], [10.199, 7.672, 20.32], [1.28, 3.484, 19.93], [1.084, 1.179, 20.93], [6.469, 2.414, 22.58], [9.941, 2.569, 20.466], [1.214, 2.361, 24.524], [1.211, 2.435, 16.651], [2.97, 3.657, 24.163], [1.295, 6.439, 20.934], [6.471, 3.664, 24.167], [8.224, 1.236, 20.932], [4.724, 10.055, 24.583], [9.623, 2.178, 16.578], [9.968, 7.657, 22.565], [2.981, 7.511, 20.38], [4.696, 3.332, 19.689], [4.647, 9.597, 17.491], [0.999, 10.505, 19.153], [8.148, 10.339, 18.424], [6.474, 10.384, 22.77], [8.227, 10.062, 24.581], [6.592, 2.493, 20.472], [2.974, 5.128, 22.771], [1.276, 9.81, 17.328], [6.281, 7.649, 20.494], [9.97, 10.383, 22.759], [3.016, 7.486, 18.369], [2.969, 2.407, 22.575], [6.597, 6.17, 16.219], [4.724, 0.998, 23.061], [9.974, 8.911, 24.149], [1.222, 0.995, 23.048], [9.963, 2.411, 22.569], [8.783, 0.436, 16.524], [4.358, 7.613, 15.706], [8.22, 6.906, 20.756], [8.222, 2.369, 24.532], [4.724, 6.246, 23.06], [8.219, 3.659, 20.17], [2.975, 8.909, 24.153], [6.484, 7.662, 22.574], [2.978, 7.655, 22.57], [2.976, 10.38, 22.762], [4.718, 4.807, 24.591], [9.165, 5.737, 15.292], [4.463, 8.919, 20.516], [1.223, 7.614, 24.518], [4.837, 1.194, 20.99], [2.834, 8.761, 16.657], [5.874, 7.858, 17.069], [8.234, 7.618, 24.531], [6.473, 5.135, 22.777], [1.649, 4.795, 14.921], [8.222, 1.002, 23.054], [1.223, 6.241, 23.052], [2.995, 2.474, 20.409], [4.717, 2.364, 24.537], [5.982, 6.842, 18.714], [4.729, 7.615, 24.529], [8.223, 4.812, 24.588], [9.973, 5.128, 22.767], [4.67, 6.413, 20.981], [6.479, 8.912, 24.159], [9.969, 3.658, 24.159], [1.225, 10.055, 24.574], [3.222, 6.441, 14.5], [8.233, 5.512, 18.201], [10.366, 4.917, 13.904], [1.815, 7.283, 15.692], [7.624, 8.778, 17.186], [1.669, 2.63, 14.752], [3.765, 2.542, 14.578], [10.042, 3.015, 14.738], [9.899, 1.497, 18.707], [6.107, 3.823, 14.124], [4.161, 4.918, 15.407], [1.068, 3.634, 12.68], [8.101, 3.264, 16.94], [7.238, 5.578, 14.512], [3.005, 7.537, 12.27], [9.645, 9.47, 19.397], [1.73, 5.216, 17.709], [9.715, 8.599, 15.313], [6.737, 9.403, 19.61], [5.527, 2.732, 16.822]]}, "run_times": ["melt and quench of 2 cells with the learned potential PET-MAD, 64 runs (164 atoms): 1,951 to 5,797 s each on 4 vCPUs (AMD EPYC, Intel Xeon).", "r²SCAN relaxation, 128 runs (164 atoms): 260 to 1,866 s each on 16 vCPUs (AMD EPYC, Intel Xeon).", "HSE06 single point, 4 runs (164 atoms): 632 to 1,075 s each on 16 vCPUs (AMD EPYC, Intel Xeon)."]}